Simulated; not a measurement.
{"defect": "interstitial H", "place": "3.2 Å inside the electrode from interface 1", "stack": "amorphous HfO₂ between Ru(0001) electrodes", "series": ["Interstitial H, in a stack of amorphous HfO₂ between Ru(0001) electrodes, by its depth", "Interstitial H inside the electrode, for amorphous HfO₂ between electrodes, by the electrode"], "model": "The clean cell has 204 atoms and an area of 95 Å², with sides of 9.8 and 9.8 Å. It repeats the electrode and the oxide with no vacuum, so it's a shorted capacitor with two interfaces, whose outer planes of metal are 19.0 Å apart. The electrode is 5 atomic planes of hcp Ru(0001). It has r²SCAN's lattice. The oxide has its exact formula, with no further oxygen for the electrode. So thin a glass lies partly in layers along the electrodes. The learned potential PET-MAD melted the oxide and cooled it over 19 ps to its bulk's density, with springs that kept the electrode whole and the layers from mixing. r²SCAN took the lowest of 2 such stacks, tried 14 local disturbances on it (none of the last round lowered it by over 0.06 eV), and relaxed its atoms and period. It is one model, and a real interface has many structures. A barrier comes from a straight line through the oxide's inner potentials, extended towards the metal, though in a glass they can bend. ", "method": "Plane-wave PAW DFT, with waves that fade out about a cutoff of 510 eV and end at 561, a shifted 2×2×1 k-mesh and 0.2 eV of Gaussian smearing, extrapolated to none. The meta-GGA r²SCAN relaxed all the atoms. The screened hybrid HSE06, the meta-GGA LAK and the GGA PBEsol are single points on its structures. Each functional's last run had a search for lower electronic states, and a free spin unless a note says otherwise. A hybrid gives the oxide the widest gap of these, and is the least suited to the metal. The learned potential PET-MAD tried it in 14 voids of this region, and relaxed 19 more starts around the best. r²SCAN relaxed 5 of the resulting forms. Before r²SCAN's lowest form was chosen, another learned potential relaxed 64 distortions of the best so far, and r²SCAN relaxed 3 of the new forms that it gave. The lattice is the clean stack's. Every formation energy includes r²SCAN's step to a 4×4×1 mesh, which is −0.03 eV. The oxide's band edges are its bulk's in the same functional, lined up by the potential at its inner atoms. A glass's lie in the tails of its bands. The cell is neutral, so any charge on the defect comes from the electrodes, whose Fermi level sets it. Every value is for this cell's 10.5 × 10¹³ defects per cm², with no correction to a lone defect. Inside the oxide that density favours smaller charges, lowers a positive defect's levels and raises a negative one's. No value has vibrations or temperature.", "known_errors": "Against 10 measured barriers for electrons, in stacks with stoichiometric interfaces, HSE06 was 1.34 eV off on average (42% of their size), mostly too low. That failed our check, as it did no better between like cases than predicting no change. Against 8 measured barriers for electrons, in stacks with oxidised interfaces, HSE06 was 0.80 eV off on average (25% of their size), mostly too low. That failed our check, as it did no better between like cases than predicting no change. A defect's shift of the barrier had the measured sign in 9 of 9 cases in HSE06, as a median over sites, though 7 of those medians were under 0.1 eV. No formation energy or size of a shift was checked. Where this model's barriers differ from a real gate's, a defect inside the oxide can take another charge there, and its energy differs by about its charge times that. In r²SCAN, doubling the cell's area (at one k-point) lowered the formation energies of charged defects inside the oxide by 0.07 to 0.21 eV in HfO₂ (four cases, averaging 3.5% of their mean size) and by 0.4 to 0.5 eV in SiO₂ (three, 23%). It moved two in amorphous Al₂O₃ by −0.1 and +0.7 eV, the second of which had rebuilt the small cell's glass, and two at an interface by up to 0.06 eV. A harder search, from other random starts, agreed within 0.02 eV in 22 of 23 sampled cases, and lowered one O vacancy in a glass by 1.4 eV (23%). Both used only PET-MAD. Further starts from another learned potential lowered 5 of 50 cases by over 0.1 eV, by a median of 0.4 eV (19%) and up to 4.8, and the method says whether this case had those. No search annealed, so a lower form can still be missed, above all in a glass.", "notes": ["With a free spin HSE06 makes a false magnet of this electrode (0.26 μB on its average atom), so its values here have no spin."], "conventions": "A formation energy exchanges atoms with H₂ molecules. Edges and peaks count from the Fermi level, and the near atoms' places from the defect, with z rising through the oxide from interface 1 to 2. The barrier runs from the Fermi level to the oxide's conduction edge. The bands' shift fades towards a far electrode because the two are shorted. The barrier's shift follows that of the bands back to the nearer interface, and a positive one raises the electrode's effective work function.", "formation_energy_eV": {"HSE06": 0.14, "LAK": 0.35, "r²SCAN": 0.26, "PBEsol": 0.01}, "electron_barrier_of_the_clean_interface_eV": {"HSE06": 2.34, "LAK": 1.93, "r²SCAN": 1.87, "PBEsol": 1.6}, "shift_of_that_barrier_eV": {"HSE06": 0.0, "LAK": 0.0, "r²SCAN": 0.0, "PBEsol": 0.0}, "agreement_of_the_functionals": {"formation_energy": "within 0.05 eV of zero in some, with a spread of 0.34 eV, or 179% of its mean size", "shift_of_the_barrier": "within 0.02 eV of zero in all, with a spread of 0.00 eV"}, "relaxed_structure": {"r²SCAN": {"bonds_angstrom": {"H205": {"Ru43": 1.92, "Ru40": 1.93, "Ru44": 1.93, "Ru56": 1.96, "Ru57": 1.96, "Ru60": 1.97}}, "largest_move_of_a_host_atom_angstrom": {"within 5 Å": 0.05, "beyond": 0.02}, "near_atoms_angstrom": {"H205": [0.0, 0.0, 0.0], "Ru43": [-0.39, 1.55, -1.08], "Ru40": [1.54, -0.44, -1.06], "Ru44": [-1.16, -1.1, -1.08], "Ru56": [1.13, 1.1, 1.17], "Ru57": [0.39, -1.57, 1.12], "Ru60": [-1.55, 0.44, 1.14], "Ru39": [2.25, 2.15, -1.02], "Ru41": [0.76, -3.03, -1.04], "Ru32": [-3.0, 0.87, -1.06], "Ru59": [-0.75, 3.03, 1.12], "Ru46": [-2.25, -2.17, 1.12], "Ru53": [3.0, -0.86, 1.14], "Ru74": [-1.08, -1.07, 3.19], "Ru70": [1.48, -0.48, 3.18], "Ru26": [1.12, 1.08, -3.19], "Ru27": [0.36, -1.52, -3.21]}}}, "other_minima_without_the_electronic_search": {"r²SCAN": [{"eV_higher": 0.05, "bonded_to": "six Ru"}, {"eV_higher": 0.43, "bonded_to": "four Ru"}, {"eV_higher": 0.52, "bonded_to": "four Ru"}]}, "electrons": {"HSE06": {"oxide_edges_nearest_the_defect_in_the_clean_stack_eV": {"valence": -3.22, "conduction": 2.34}, "bader_charges": {"H205": -0.2, "Ru43": 0.03, "Ru40": 0.02, "Ru44": 0.01, "Ru56": 0.06, "Ru57": 0.05, "Ru60": 0.04}, "their_changes_from_the_clean_stack": {"Ru43": 0.02, "Ru40": 0.03, "Ru44": 0.02, "Ru56": 0.02, "Ru57": 0.02, "Ru60": 0.02}, "shift_of_the_oxide's_bands_eV_by_distance_from_that_interface": {"4 Å": 0.0, "7 Å": 0.0, "10 Å": 0.0, "12 Å": 0.0, "15 Å": 0.0}}, "LAK": {"oxide_edges_nearest_the_defect_in_the_clean_stack_eV": {"valence": -2.66, "conduction": 1.93}, "bader_charges": {"H205": -0.31, "Ru43": 0.04, "Ru40": 0.04, "Ru44": 0.03, "Ru56": 0.09, "Ru57": 0.07, "Ru60": 0.07}, "their_changes_from_the_clean_stack": {"Ru43": 0.04, "Ru40": 0.04, "Ru44": 0.04, "Ru56": 0.04, "Ru57": 0.04, "Ru60": 0.04}, "spin_on_the_near_atoms_muB": 0.02, "shift_of_the_oxide's_bands_eV_by_distance_from_that_interface": {"4 Å": 0.0, "7 Å": 0.0, "10 Å": 0.0, "12 Å": 0.0, "15 Å": 0.0}}, "r²SCAN": {"oxide_edges_nearest_the_defect_in_the_clean_stack_eV": {"valence": -2.58, "conduction": 1.87}, "bader_charges": {"H205": -0.24, "Ru43": 0.03, "Ru40": 0.02, "Ru44": 0.02, "Ru56": 0.07, "Ru57": 0.06, "Ru60": 0.06}, "their_changes_from_the_clean_stack": {"Ru43": 0.03, "Ru40": 0.03, "Ru44": 0.03, "Ru56": 0.03, "Ru57": 0.03, "Ru60": 0.03}, "spin_on_the_near_atoms_muB": 0.0, "shift_of_the_oxide's_bands_eV_by_distance_from_that_interface": {"4 Å": 0.0, "7 Å": 0.0, "10 Å": 0.0, "12 Å": 0.0, "15 Å": 0.0}}, "PBEsol": {"oxide_edges_nearest_the_defect_in_the_clean_stack_eV": {"valence": -2.29, "conduction": 1.6}, "bader_charges": {"H205": -0.18, "Ru43": 0.02, "Ru40": 0.02, "Ru44": 0.01, "Ru56": 0.06, "Ru57": 0.05, "Ru60": 0.05}, "their_changes_from_the_clean_stack": {"Ru43": 0.02, "Ru40": 0.03, "Ru44": 0.03, "Ru56": 0.02, "Ru57": 0.02, "Ru60": 0.02}, "spin_on_the_near_atoms_muB": 0.0, "shift_of_the_oxide's_bands_eV_by_distance_from_that_interface": {"4 Å": 0.0, "7 Å": 0.0, "10 Å": 0.0, "12 Å": 0.0, "15 Å": 0.0}}}, "run_times": ["survey of an interstitial's places with the learned potential PET-MAD (205 atoms): 65 s on 16 vCPUs (AMD EPYC).", "search of the defect's forms with the learned potential PET-MAD (205 atoms): 145 s on 16 vCPUs (AMD EPYC).", "relaxation with r²SCAN, 9 runs (204 to 205 atoms): 102 to 545 s each on 16 vCPUs (AMD EPYC, Intel Xeon).", "single point with r²SCAN, 4 runs (204 to 205 atoms): 356 to 1,997 s each on 16 vCPUs (AMD EPYC).", "relaxations with a learned potential, and not DFT (205 atoms): 9 s on one shared H100.", "single point with HSE06, 3 runs (204 to 205 atoms): 64 to 1,235 s each on one H200.", "single point with LAK, 2 runs (204 to 205 atoms): 3,466 to 6,884 s each on 16 vCPUs (AMD EPYC, Intel Xeon).", "single point with PBEsol, 2 runs (204 to 205 atoms): 479 to 788 s each on 16 vCPUs (AMD EPYC, Intel Xeon)."]}